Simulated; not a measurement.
{"formula": "Nb2VIr9", "space_group": "P4/mmm", "property": "relaxed structure and formation energy", "method": {"name": "r²SCAN", "program": "dft", "known_error": "On alloys and other crystals with few anions or none in our tests, it missed measured formation enthalpies by 0.05 eV per atom and volumes by 1.5% on average. Its competing phases and elements may have used any of our builds. Put on one zero, their energies agreed within 0.13 meV per atom in nine of ten, but about one magnetic run in fifty ended in another state."}, "notes": ["A learned potential took the relaxation's first steps, and DFT finished it. No distortion of lower symmetry was looked for, except any that an order of spins or orbitals brings, so the crystal may be unstable against one.", "The values with spin–orbit coupling rest on a further run, with no atom moved. All the others leave it out.", "The hull is built from a list of measured and predicted phases of these elements, in the same method. Most of those were relaxed by a learned potential and then loosely by DFT, which in a few left the potential's cell as it was.", "In our tests the cohesive energies of 22 transition metals missed by 0.4 eV per atom on average, and a compound carries its elements' errors in proportion.", "The states at the Fermi level are averaged over about 0.1 eV.", "A label such as Ir1 counts that element's sites, in the structure's order.", "The formation energy is relative to bcc Nb, bcc V and fcc Ir.", "Our list of phases has no other structure of this formula, so none was compared."], "values": {"formation_energy_eV_per_atom": -0.623, "energy_above_hull_meV_per_atom": 20, "cohesive_energy_eV_per_atom": 7.43, "band_gap_eV": 0.0, "states_at_fermi_level_per_eV_per_atom": 0.34, "unenhanced_sommerfeld_coefficient_mJ_per_K2_per_mol_of_atoms": 0.81, "density_g_per_cm3": 18.78, "volume_Å3_per_atom": 14.49, "magnetic_order": "none", "formation_energy_with_spin_orbit_eV_per_atom": -0.619, "band_gap_with_spin_orbit_eV": 0.0, "states_at_fermi_level_with_spin_orbit_per_eV_per_atom": 0.37, "dimensions_of_bonding": 3, "is_polar": false, "nearest_neighbours_Å": {"Ir–Ir": 2.69, "V–Ir": 2.69, "Nb–Ir": 2.74}, "neighbours": {"Nb": "12 Ir (4 at 2.74 and 8 at 2.76 Å) [cuboctahedron]", "V": "12 Ir (8 at 2.69 and 4 at 2.74 Å) [cuboctahedron]", "Ir1": "8 Ir at 2.69 Å and 4 V at 2.74 Å [cuboctahedron]", "Ir2": "8 Ir (4 at 2.74 and 4 at 2.75 Å) and 4 Nb at 2.76 Å [cuboctahedron]", "Ir3": "4 Nb at 2.74 Å and 8 Ir (4 at 2.75 and 4 at 2.77 Å) [cuboctahedron]", "Ir4": "2 V at 2.69 Å, 8 Ir (2 at 2.69, 4 at 2.74 and 2 at 2.77 Å) and 2 Nb at 2.76 Å [cuboctahedron]"}, "shortest_distances_of_other_pairs_Å": {"Nb–V": 3.84, "Nb–Nb": 3.87, "V–V": 3.87}, "lowest_mixture_of_other_formulas": [{"formula": "NbIr3", "space_group": "P6_3/mmc", "share_of_atoms": 0.667, "formation_energy_eV_per_atom": -0.687, "structure_is_by_analogy": true}, {"formula": "VIr3", "space_group": "P6_3/mmc", "share_of_atoms": 0.333, "formation_energy_eV_per_atom": -0.554, "structure_is_from": "the Materials Project"}], "energy_above_that_mixture_meV_per_atom": 20}, "structure": {"cell": {"a": 3.87, "c": 11.611}, "sites": [["Nb", "2g", 0, 0, 0.3309], ["V", "1a", 0, 0, 0], ["Ir", "1c", 0.5, 0.5, 0], ["Ir", "2e", 0, 0.5, 0.5], ["Ir", "2h", 0.5, 0.5, 0.3315], ["Ir", "4i", 0, 0.5, 0.1612]], "relaxed_in": "r²SCAN", "before_relaxation": {"source": "a calculated one from the Alexandria database", "space_group": "P4/mmm", "cell": {"a": 3.901, "c": 11.694}, "sites": [["Nb", "2g", 0, 0, 0.3309], ["V", "1a", 0, 0, 0], ["Ir", "1c", 0.5, 0.5, 0], ["Ir", "2e", 0, 0.5, 0.5], ["Ir", "2h", 0.5, 0.5, 0.3314], ["Ir", "4i", 0, 0.5, 0.161]]}}, "notes_on_the_results": {"notes": ["The NbIr₃ in the mixture lies 9 meV per atom below a measured form, which is in space group Pm-3m (COD 1538111).", "The VIr₃ in the mixture lies 19 meV per atom below a measured form, which is in space group Pm-3m (COD 1538096).", "No lower state came from starting with parallel or opposed spins."]}, "run_times": {"relaxation_and_ground_state": ["The learned potential PET-OMat, first guess at the structure, which DFT may not use (12 atoms): 11 s on 4 vCPUs (Intel Xeon).", "r²SCAN single point, 9 runs (12 atoms): from 9 s (243 k-points, light settings) to 18 s (243 k-points, spin-polarised, light settings) on 4 vCPUs (AMD EPYC), summing to 2.1 min.", "r²SCAN single point, 3 runs (24 atoms, spin-polarised, light settings): from 14 s (100 k-points) to 41 s (98 k-points) on 16 vCPUs, summing to 77 s.", "r²SCAN relaxation (12 atoms, 256 k-points, 5 steps): 14 s on 16 vCPUs (AMD EPYC).", "r²SCAN single point with band energies (12 atoms, 256 k-points, bands at 126 k-points): 8 s on 16 vCPUs (AMD EPYC).", "r²SCAN single point with density of states (12 atoms, 128 k-points, 1,024-point k-mesh for the density of states): 16 s on 4 vCPUs (AMD EPYC).", "r²SCAN+SOC single point with density of states (12 atoms, 128 k-points, 1,024-point k-mesh for the density of states): 33 s on 16 vCPUs (AMD EPYC).", "Together these used 45 vCPU-minutes."]}}